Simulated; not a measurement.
{"formula": "YMg9Zn3", "space_group": "C2/m", "property": "Bader charges", "method": {"name": "r²SCAN, with Bader's analysis of the density", "program": "our DFT code", "known_error": "In our tests on over 100 crystals, our DFT code's and VASP's mean charges of an element differed by 0.01 e in the median, and by about 0.3 e at most, in perchlorates, where our DFT code's match a calculation with all the electrons."}, "notes": ["Sites are numbered by element in the order of the structure's list, and are given only where an element's atoms differ by 0.05 e or more.", "A Bader charge is not an oxidation state: in a salt it's usually smaller, and in an alloy it also counts how the atoms share the space.", "Our own script averages the atoms' charges, and gives any maximum of the density on a bond between two like atoms of a non-metal or metalloid to those atoms.", "Electrons between the atoms, as in an electride, count as an atom's unless the density has a maximum there."], "structure": {"cell": {"a": 5.528, "b": 13.921, "c": 7.457, "beta": 110.91}, "sites": [["Y", "2a", 0, 0, 0], ["Mg", "2c", 0, 0, 0.5], ["Mg", "8j", 0.0978, 0.3918, 0.2089], ["Mg", "8j", 0.1716, 0.1771, 0.3412], ["Zn", "2d", 0, 0.5, 0.5], ["Zn", "4e", 0.25, 0.25, 0]], "relaxed_in": "r²SCAN", "starting_structure": "a calculated one from the Alexandria database"}, "values": {"mean_charges_e": {"Y": 1.31, "Mg": 1.07, "Zn": -3.47}, "charges_of_unlike_sites_e": {"Zn1": -5.22, "Zn2": -2.59}, "mean_basin_volumes_Å3": {"Y": 21.7, "Mg": 11.1, "Zn": 47.0}, "electrons_outside_the_atoms_per_formula_unit": 0.55}, "ground_state": {"method": "r²SCAN", "program": "our DFT code", "energy_above_hull_meV_per_atom": 18, "magnetic_order": "none"}, "notes_on_the_results": {"notes": ["The density has maxima away from the nuclei, whose 0.55 electrons per formula unit belong to no atom.", "The basins leave out 2% of the cell, where the density is under 0.001 electrons per bohr³ or belongs to no atom."]}, "run_times": {"this_property": ["Our DFT code, r²SCAN single point with Bader charges (13 atoms, 375 k-points): 34 s on 16 vCPUs (AMD EPYC)."]}}